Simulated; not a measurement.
{"formula": "LaMg2PtGa", "space_group": "I4mm", "property": "plasma frequency and Fermi velocity", "method": {"name": "r²SCAN", "program": "The DFT code and BoltzTraP2 26.3.1", "known_error": "In our tests on 28 metals, its plasma frequencies missed the measured ones by 13% in the median and were mostly too high, most of all in the magnets Fe and FeSn, at 1.7 and 2.6 times the measured."}, "notes": ["BoltzTraP2 interpolated the bands from 180 irreducible k-points. The sums over the Fermi surface are at 300 K, without spin–orbit coupling. The plasma frequency is Drude's, unscreened. All electrons are taken to have one mean free path λ, which isn't calculated. Correlations that make electrons heavier are left out."], "structure": {"cell": {"a": 4.248, "c": 12.271}, "sites": [["La", "2a", 0, 0, 0], ["Mg", "4b", 0, 0.5, 0.2416], ["Pt", "2a", 0, 0, 0.601], ["Ga", "2a", 0, 0, 0.3928]], "relaxed_in": "r²SCAN", "starting_structure": "a calculated one from the Open Quantum Materials Database"}, "values": {"plasma_frequency_eV": 5.0, "rms_fermi_velocity_1e5_m_per_s": 5.91, "resistivity_times_mean_free_path_1e-16_ohm_m2": 12.0, "lowest_plasma_frequency_eV": 4.46, "highest_plasma_frequency_eV": 5.25, "resistivity_times_mean_free_path_along_best_axis_1e-16_ohm_m2": 10.5, "resistivity_times_mean_free_path_along_worst_axis_1e-16_ohm_m2": 17.1}, "ground_state": {"method": "r²SCAN", "program": "dft", "energy_above_hull_meV_per_atom": 63, "magnetic_order": "none"}, "notes_on_the_results": {"notes": ["The plasma frequency is 5.25 eV in the ab plane and 4.46 along c, with a root mean square of 5.00. On their own k-mesh, these sums have 0.61 states per eV and atom at the Fermi level.", "The resistivity times λ is 10.5 × 10⁻¹⁶ Ω m² in the ab plane and 17.1 along c, with a harmonic mean of 12.0."]}, "run_times": {"this_property": ["r²SCAN single point with band energies, 3 runs (5 atoms, 400 k-points): from 13 s (bands at 87 k-points) to 22 s (bands at 320 k-points) on 4 vCPUs (AMD EPYC), summing to 53 s.", "BoltzTraP2, band interpolation and Boltzmann transport, 2 runs (5 atoms, 5 bands): 7 s (180 irreducible k-points) and 8 s (87 irreducible k-points) on 4 vCPUs (Intel Xeon).", "Together these used 4.5 vCPU-minutes."]}}